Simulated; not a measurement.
{"film": "amorphous In–Ga oxide (In:Ga = 1:2)", "defect": "one F in place of an O", "series": "F atoms in place of O in amorphous In–Ga oxide (In:Ga = 1:2), from site to site", "method": "Plane-wave PAW DFT in our DFT code, at the one k-point (¼, ¼, ¼) and at the film's own fixed lattice. r²SCAN found the structures, with the middle of a smooth cutoff at 330 eV in the searches and then at 540 eV. HSE06, DD-PBE0 and HISS are single points at those structures, at 510 eV. DD-PBE0 has 1/ε∞ = 0.284 of exact exchange, by the film's calculated ε∞, and HISS is a double range-separated hybrid. An even number of electrons was relaxed without spin, and then tested for a lower magnetic state in r²SCAN, but not in the hybrids. \"HSE06, relaxed\" is no single point, but has each structure converged again in HSE06. At each charge DFT relaxed starting structures about the site. Where a first round of those gave a form of the wanted sort, with an even number of electrons, a learned potential proposed more. The lowest form of that sort was taken, which needn't be the lowest in the cell. Where hops were searched, it then settled, step by step, into any lower minimum that it reaches with its charge kept, either over less than 0.2 eV or, if that minimum is no hop away, by a way no higher than its lowest hop. The film wasn't annealed about it. At +1 it's the ion F⁻ at the chosen O's site, or within 2.5 Å of it. At −1, r²SCAN searched for a form that traps two further electrons on metals, of which one lies within 4.2 Å of that site or of the ion. Where there is none, or the level (+1/−1) lies over the conduction edge, it's a shallow donor as far as this search shows, and any such trap is at most metastable. Its starts had the ion at or beside its site, so that form and level are for an ion that has had no time to diffuse away. Parting into a neutral vacancy and a distant ion is often lower, and is estimated apart, where both were calculated. That adds the vacancy's formation energy to that of the added ion that is its cell's lowest in r²SCAN, with no interaction or barrier. Charge 0 wasn't searched, since all three traps of one electron that we tested gave it to the band in a larger cell. A formation energy has the Fermi level at the same method's conduction edge, counts F from ½F₂ and O from ½O₂ at rest, and has Kumagai and Oba's correction for a charge's images. A level (q/q′) is the Fermi level at which those charges' lowest forms tie. Unless they say otherwise, levels are counted from the same method's conduction edge in the perfect cell, with its atoms at rest, so a positive one is in the band. The valence edge is that cell's highest filled level, and a level under it means that the holes would rather be in the band. Two charges' forms may lie at different places, and what is calculated from both then includes the energy of that move. The edges are from a 2×2×2 mesh through Γ. Electrons that spread over more than a quarter of the atoms are the band's, and give no value. Atoms' charges and spins, lengths and harmonic wavenumbers are r²SCAN's, the last with all but the defect's own atoms held. A free energy adds the ideal gases, those atoms' modes and an O₂'s spin states, less the chosen O's three modes for each O of the film that those atoms include or replace, and no other change in the film's vibrations or edges. To see whether the glass itself had relaxed, each of r²SCAN's forms was undone and relaxed, which can miss a gain. A form one hop away wasn't, and may include one. It's the end of a hop that was recorded, and others may end lower. In, Ga and Zn count as bonded to O, F or N within 2.65, 2.35 and 2.5 Å, and to Cl within 0.35 more. Two anions are bonded within 2.1 Å, or 2.3 with Cl. A metal's count of O leaves out an added O₂. Its bond to O is broken or made if it passes that length by 0.15 Å on both sides. Coordinates are in Å from the middle of the defect's anions, or from the O that has most of a lone hole, as are a form's distances to the chosen site and to other forms. The film's change leaves out any atom that is added or taken out, with its bonds.", "film's_making": "The film is modelled by 8 cubic, periodic and stoichiometric cells of 180 atoms, with no surface and no hydrogen of their own. A learned potential cooled each from a melt, at 10 K/ps from 1,900 to 700 K, at no pressure. r²SCAN relaxed the cells to zero pressure, though a cube keeps a shear stress of about 1 GPa, and aged them: it put a vacancy (neutral, and +2) or a proton at each O, or a hydride beside each metal atom, relaxed, undid that and relaxed again, and kept any form that was over 0.04 eV lower with no O–O or metal–metal bond. A wider search can still find lower ones. A sputtered or ALD film isn't made so, and its structure may differ.", "known_errors": "At 30 sites of ten such defects in three compositions, r²SCAN's search was repeated with up to twice the starts and other random shakes. Of their 55 forms, 51 kept their energy within 0.05 eV. The other four differed by 0.3 to 0.5 eV (20 to 35% of r²SCAN's mean gap), two each way, so a search can miss a lower form. The two that fell were among the five traps beside F or Cl, so the level (+1/−1) may well be too high, there by 0.15 eV. In cells four times as large, relaxed again in r²SCAN at the lower cutoff and with no new search, 55 formation energies moved by 0.13 eV, and 39 levels by 0.12 (root mean squares; both about 9% of that gap). Those of charged added O, of two holes and of two trapped electrons moved by up to 0.5. At the same structures, 16 r²SCAN levels differed in VASP by 0.04 eV, and 47 formation energies by 0.08 (root mean squares; 3 and 6% of that gap). From each method's conduction edge, 27 two-electron levels of added O, and of N, F or Cl in an O's place, lay on average 0.60 eV higher in r²SCAN than in the RPA with G₀W₀'s edge, and 0.42 higher in HSE06 (20 and 14% of G₀W₀'s gap). DD-PBE0's and HISS's differed from the RPA's by 2 and 4% of it (root mean squares).", "lab_check": "No energy or level of this defect in an amorphous film was compared with a measurement, so those and their trends with composition are unchecked. In crystals, the enthalpies of making ZnF₂ and GaF₃ from their metals' oxides and F₂, with O₂ given off, were compared with measured ones, at 298 K and with r²SCAN's harmonic modes. HSE06's were 2.5% off (0.05 eV for each F; a root mean square), within our bar of 0.2 eV, r²SCAN's and DD-PBE0's 3%, and HISS's 6%. In crystalline In₂O₃ and ZnO, r²SCAN's search found no form that traps further electrons. That agrees with measured films of In₂O₃ and (Mg,Zn)O, in which F is a shallow donor, though most of their F gives no carrier. HSE06's gap of amorphous InGaZnO₄ is 21% under measured ones, and DD-PBE0's and HISS's are 8 to 9% over.", "cell": {"atoms": "In24 Ga48 O108", "side_Å": 13.04, "film's_density_g/cm³": 5.82}, "site": "cell 5, site 73 (In2Ga), an O that was chosen at random, apart from its cell's others", "that_O_in_the_perfect_film": {"its_metals_(and_how_many_O_each_has)": "Ga at 1.83 Å (4 O), In at 2.06 Å (5 O), In at 2.15 Å (5 O)", "Bader_charge_e": -1.29, "electron's_potential_energy_over_the_mean_at_O_eV": -0.22, "atoms_within_3.5_Å_of_it_xyz": "O 0.00 0.00 0.00; Ga -0.47 0.14 -1.76; In -1.35 0.40 1.50; In 1.12 -1.82 0.22; O 2.30 -0.49 1.32; O -1.88 -1.15 -1.75; O 0.91 -0.53 -2.69; O -1.41 2.47 0.98; O -1.72 1.45 -2.33; O -0.03 0.48 3.21; O -2.46 -1.60 1.40; In 2.52 2.10 0.26; O 1.89 2.08 -1.80; O -3.20 1.04 -0.35; O 0.41 -3.03 -1.45; Ga 1.83 0.20 2.94"}, "cell's_gap_eV": {"r²SCAN": 1.83, "HSE06": 2.89, "DD-PBE0": 3.92, "HISS": 3.87, "HSE06, relaxed": 2.94}, "calculated_static_permittivity_in_the_correction": 12.8, "charges": [{"charge": "+1", "starting_structures": "26", "it_is": "a fluoride ion", "its_anions": [{"atom": "F", "its_metals_(and_how_many_O_each_has)": "Ga at 1.94 Å (4 O), Ga at 2.03 Å (5 O)", "Bader_charge_e": -0.81}], "from_the_chosen_site_Å": 1.99, "film's_change": {"furthest_move": "O by 1.97 Å", "move_over_0.5_Å": "8 O, 2 Ga and 2 In", "bonds_broken": "1 In–O and 6 Ga–O", "bonds_made": "4 In–O and 5 Ga–O"}, "atoms_within_3.5_Å_xyz": "F 0.00 0.00 0.00; Ga 1.43 -1.31 0.02; Ga 0.80 1.77 -0.60; O 2.36 0.32 -0.45; Ga -2.14 1.14 0.40; O -2.18 0.19 -1.31; O 0.76 -1.82 1.70; O -0.85 2.48 -0.02; O -1.34 0.81 2.22; In -1.38 -1.49 1.85; O 1.19 -2.29 -1.46; O -0.07 1.80 -2.40; O -1.62 -2.55 -0.21; O 1.54 2.36 1.35; Ga -1.32 0.51 -2.90; O -3.07 -0.54 0.87; In 2.88 0.80 1.64; Ga -3.00 -1.47 -0.87", "its_own_atoms'_wavenumbers_cm⁻¹": [446, 324, 203], "formation_energy_eV": {"r²SCAN": -0.94, "HSE06": -0.48, "DD-PBE0": 0.0, "HISS": 0.21, "HSE06, relaxed": -0.43}, "of_which_the_images'_correction_in_r²SCAN_eV": 0.09, "to_add_for_a_free_energy_eV": {"against": "1 bar of F₂ and 0.2 bar of O₂"}}, {"charge": "−1", "starting_structures": "45, of which 15 shared their charge with a band, or had no bond to hold it", "it_is": "a fluoride ion, with two electrons trapped near it", "its_anions": [{"atom": "F", "its_metals_(and_how_many_O_each_has)": "Ga at 1.86 Å (3 O), In at 2.55 Å (4 O)", "Bader_charge_e": -0.82}], "trapped_electrons": {"of_the_highest_filled_level": "In with 4 O has 20% (and gains 0.57 e), In with 4 O has 17% (and gains 0.51 e)", "closest_of_those_metals": "In–In at 2.96 Å, against 3.57 in the perfect film"}, "from_the_chosen_site_Å": 1.35, "film's_change": {"furthest_move": "In by 0.66 Å", "move_over_0.5_Å": "1 In", "bonds_broken": "1 Ga–O", "bonds_made": "2 In–O"}, "atoms_within_3.5_Å_xyz": "F 0.00 0.00 0.00; Ga -0.52 -0.97 -1.50; In -1.14 -1.10 1.99; O 2.04 0.89 -1.36; O -1.56 1.23 1.75; Ga 0.72 2.21 -1.31; In 2.48 0.71 0.74; Ga -2.34 1.53 0.04; O -1.84 0.17 -2.12; O -1.03 2.56 -0.78; O 0.92 -1.68 -2.23; O 1.33 2.61 0.65; O 2.18 -1.40 1.65; In 0.86 -2.93 0.80; O -1.83 -2.30 -1.22; O -3.20 -0.12 0.04; In -0.26 2.83 2.03", "its_own_atoms'_wavenumbers_cm⁻¹": [441, 233, 189], "trapped_electrons'_Kohn–Sham_level_from_the_conduction_edge_eV": {"r²SCAN": -0.6, "HSE06": -1.21, "DD-PBE0": -2.12, "HISS": -1.73, "HSE06, relaxed": -1.3}, "formation_energy_eV": {"r²SCAN": 0.12, "HSE06": -0.08, "DD-PBE0": -0.49, "HISS": -0.27, "HSE06, relaxed": -0.11}, "of_which_the_images'_correction_in_r²SCAN_eV": 0.07, "to_add_for_a_free_energy_eV": {"against": "1 bar of F₂ and 0.2 bar of O₂", "100 °C": -0.07}}], "between_the_charges'_forms_in_r²SCAN_Å": {"+1 and −1": 0.8}, "levels_from_the_conduction_edge_eV": {"(+1/−1)": {"r²SCAN": 0.53, "HSE06": 0.2, "DD-PBE0": -0.25, "HISS": -0.24, "HSE06, relaxed": 0.16}}, "stablest_of_these_charges_at_the_conduction_edge,_before_any_hop": {"r²SCAN": "+1", "HSE06": "+1", "DD-PBE0": "−1", "HISS": "−1", "HSE06, relaxed": "+1"}, "those_methods_agree_on_it": false, "formation_energy_of_this_site's_bare_vacancy,_before_any_settling_elsewhere,_by_charge_eV": {"+2": {"r²SCAN": 3.23, "HSE06": 3.59, "DD-PBE0": 4.54, "HISS": 4.79, "HSE06, relaxed": 3.67}, "0": {"r²SCAN": 3.34, "HSE06": 3.23, "DD-PBE0": 3.34, "HISS": 3.81, "HSE06, relaxed": 3.24}}, "if_it_parts_into_that_vacancy_and_a_distant_ion": {"added_ions_compared_in_this_cell": 2, "formation_energy_of_the_lowest_at_−1_eV": {"r²SCAN": -3.45, "HSE06": -3.41, "DD-PBE0": -3.91, "HISS": -4.06, "HSE06, relaxed": -3.43}, "its_sum_with_the_neutral_vacancy's_eV": {"r²SCAN": -0.11, "HSE06": -0.17, "DD-PBE0": -0.57, "HISS": -0.25, "HSE06, relaxed": -0.19}, "that_sum_over_the_searched_form_at_−1_eV": {"r²SCAN": -0.23, "HSE06": -0.1, "DD-PBE0": -0.08, "HISS": 0.01, "HSE06, relaxed": -0.08}, "level_(+1/−1)_with_that_sum,_from_the_conduction_edge_eV": {"r²SCAN": 0.42, "HSE06": 0.15, "DD-PBE0": -0.29, "HISS": -0.23, "HSE06, relaxed": 0.12}}, "notes": ["At charge +1, this is the form into which it settled while its hops were searched, 0.32 eV under the first search's lowest in r²SCAN. ", "At charge +1, it settled outside the places or the bonding that were searched, and the values are for where it went.", "At charge +1, the film doesn't go back once the defect is undone, but in r²SCAN stays 0.41 eV over where it began.", "In r²SCAN, HSE06 and relaxed HSE06 it's a shallow donor here, unless the ion can leave its site behind, and this form at −1 is at most metastable."], "note_on_the_runs": "A run of rough relaxations has up to four, with the time of all and the steps of the longest.", "run_times": ["rough r²SCAN relaxations of a search, in our DFT code, 43 runs (180 atoms): 89 to 4,046 s each on 4 vCPUs (AMD EPYC, AMD EPYC 9755, Intel Xeon).", "relaxations with a learned potential, and not DFT (180 atoms): 7 s on one shared H100.", "r²SCAN relaxation and single point, in our DFT code, 5 runs (180 atoms): 230 to 376 s each on 8 vCPUs (AMD EPYC, Intel Xeon).", "single points in HSE06, DD-PBE0, HISS, with the search for lower states, in our DFT code, 4 runs (180 atoms): 40 to 52 s each on one H100.", "HSE06 relaxation and single point, in our DFT code, 4 runs (180 atoms): 22 to 27 s each on one H100.", "r²SCAN force constants by finite differences, in our DFT code, 4 runs (180 atoms): 235 to 324 s each on 8 vCPUs (AMD EPYC, AMD EPYC 9755, Intel Xeon).", "the molecule F₂ in each method, with its modes, in our DFT code (2 atoms): 392 s on 8 vCPUs (Intel Xeon).", "the molecule O₂ in each method, in our DFT code (2 atoms): 44 s on one H200.", "single points in r²SCAN, HSE06, DD-PBE0, HISS, with the search for lower states, in our DFT code (180 atoms): 138 s on one H100.", "single points in HSE06, with the search for lower states, in our DFT code (180 atoms): 41 s on one H100."]}